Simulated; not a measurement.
{"formula": "V3N2", "space_group": "R-3c", "property": "orbital make-up of the electronic states", "method": {"name": "r²SCAN, with Löwdin's projections of the states", "program": "our DFT code", "known_error": "In our tests on 61 crystals, our DFT code and VASP agreed within 0.05 eV on a centre and 1 point on a share nine times in ten, but another choice of orbitals often changes a share by 10 to 60% of itself, and typically moves a centre by 0.1 eV, or by 0.3 for an early metal's d and 0.7 for a metal's p."}, "notes": ["Our DFT code projects the states on free atoms' orbitals, made orthogonal by Löwdin's method, and our own script averages over energy, so counts and shares are approximate.", "A shell's centre is the mean energy of the middle 80% of its filled states, over all its element's atoms, and its marks are the means around their 10% and 90% points. Its count includes its share of the bonds, so a formally empty shell has one too.", "What a shell has below the lowest energy that is counted, as in the 2s bands of N, O and F, is left out, so its count can be short.", "Energies are from the Fermi level, and states are counted down to −12 eV. A shell may have gaps between its marks, so its centre is a mean and needn't be a level. Weight in a distant band can pull a mark far out, and the centre too.", "Densities of states are of both spins, and are converged to about 5%, except beside narrow peaks and in dips. Those at the Fermi level are averaged over about 0.1 eV, so beside a steep edge they take in its tail.", "The rest of the states lies in shells that aren't named, such as most elements' outer s, or in no orbital, as between the atoms. Most metals' empty p shells aren't projected on, so their neighbours' counts and shares take in part of that weight."], "values": {"filled_shells": {"V 3d": {"electrons_per_atom": 3.7, "centre_eV": -2.86, "lower_mark_eV": -6.9, "upper_mark_eV": -0.6}, "N 2p": {"electrons_per_atom": 4.1, "centre_eV": -6.36, "lower_mark_eV": -7.9, "upper_mark_eV": -4.6}}, "states_at_the_fermi_level_per_eV_per_atom": 0.7, "mean_states_per_eV_per_atom_in_ranges_from_the_fermi_level": {"−1.5 to 0 eV": 0.5, "−0.3 to 0 eV": 0.47, "0 to 0.3 eV": 0.9, "0 to 1.5 eV": 0.94}, "shares_at_the_fermi_level_percent": {"V 3d": 93, "N 2p": 5, "the rest": 2}, "states_at_the_fermi_level_per_eV_per_atom_of_its_element": {"V 3d": 1.08, "N 2p": 0.079}}, "structure": {"cell": {"a": 4.858, "c": 14.26}, "sites": [["V", "18e", 0.3228, 0, 0.25], ["N", "12c", 0, 0, 0.1584]], "relaxed_in": "r²SCAN", "starting_structure": "a calculated one, made by putting other elements into a structure from the Materials Project or the Crystallography Open Database and relaxing it with the learned potential PET-OMat"}, "ground_state": {"method": "r²SCAN", "program": "our DFT code", "energy_above_hull_meV_per_atom": 47, "magnetic_order": "none"}, "notes_on_the_results": {"notes": ["Within 1.5 eV of the Fermi level the density of states, per eV and atom and averaged over about 0.1 eV, is highest (1.24) at +1.15 eV. Within 1.5 eV of the Fermi level it is lowest (0.26) at −0.40 eV."]}, "run_times": {"this_property": ["Our DFT code, r²SCAN single point with density of states (10 atoms, 9×9×9 k-mesh, 16×16×16 k-mesh for the density of states): 14 s on 16 vCPUs (AMD EPYC)."]}}